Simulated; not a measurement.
{"formula": "Mo2SeS3", "space_group": "P-6m2", "property": "relaxed structure and formation energy", "method": {"name": "r²SCAN+rVV10", "program": "dft", "known_error": "On layered crystals in our tests, it missed measured formation enthalpies by 0.08 eV per atom and volumes by 1.9% on average. Its competing phases and elements may have used one too. Put on one zero, their energies agreed within 0.13 meV per atom in nine of ten, but about one magnetic run in fifty ended in another state."}, "notes": ["A learned potential took the relaxation's first steps, and DFT finished it. No distortion of lower symmetry was looked for, except any that an order of spins or orbitals brings, so the crystal may be unstable against one.", "The hull is built from a list of measured and predicted phases of these elements, in the same method. Most of those were relaxed by a learned potential and then loosely by DFT, which in a few left the potential's cell as it was.", "In our tests the cohesive energies of 22 transition metals missed by 0.4 eV per atom on average, and a compound carries its elements' errors in proportion.", "A label such as Mo1 counts that element's sites, in the structure's order.", "The formation energy is relative to bcc Mo, trigonal Se and orthorhombic S₈."], "caution": "Some of these results are doubtful; see the notes after them.", "structure": {"cell": {"a": 3.204, "c": 25.206}, "sites": [["Mo", "1a", 0, 0, 0], ["Mo", "1b", 0, 0, 0.5], ["Mo", "2h", "1/3", "2/3", 0.2456], ["Se", "2h", "1/3", "2/3", 0.4328], ["S", "2g", 0, 0, 0.1843], ["S", "2g", 0, 0, 0.307], ["S", "2h", "1/3", "2/3", 0.0613]], "relaxed_in": "r²SCAN+rVV10", "before_relaxation": {"source": "a calculated one from the Alexandria database", "space_group": "P3m1", "cell": {"a": 3.221, "c": 28.406}, "sites": [["Mo", "1a", 0, 0, 0], ["Mo", "1a", 0, 0, 0.4913], ["Mo", "1b", "1/3", "2/3", 0.2448], ["Mo", "1b", "1/3", "2/3", 0.7481], ["Se", "1a", 0, 0, 0.6878], ["Se", "1a", 0, 0, 0.8083], ["S", "1a", 0, 0, 0.19], ["S", "1a", 0, 0, 0.2995], ["S", "1b", "1/3", "2/3", 0.0547], ["S", "1b", "1/3", "2/3", 0.4366], ["S", "1b", "1/3", "2/3", 0.5461], ["S", "1b", "1/3", "2/3", 0.9453]]}}, "values": {"formation_energy_eV_per_atom": -0.923, "energy_above_hull_meV_per_atom": 9, "cohesive_energy_eV_per_atom": 4.91, "band_gap_eV": 0.87, "gap_is_direct": false, "least_direct_gap_eV": 0.98, "density_g_per_cm3": 5.44, "volume_Å3_per_atom": 18.68, "magnetic_order": "none", "dimensions_of_bonding": 2, "is_polar": false, "nearest_neighbours_Å": {"Mo–S": 2.41, "Mo–Se": 2.51}, "neighbours": {"Mo1 and Mo3": "6 S at 2.41 Å and 6 Mo at 3.20 Å [MoS₆ trigonal prism]", "Mo2": "6 Se at 2.51 Å and 6 Mo at 3.20 Å [MoSe₆ trigonal prism]", "Se": "3 Mo at 2.51 Å", "S1, S2 and S3": "3 Mo at 2.41 Å"}, "lowest_mixture_of_other_formulas": [{"formula": "MoS2", "space_group": "P6_3/mmc", "share_of_atoms": 0.625, "formation_energy_eV_per_atom": -0.991, "structure_is_from": "the Materials Project"}, {"formula": "Mo3Se4S2", "space_group": "Cmcm", "share_of_atoms": 0.375, "formation_energy_eV_per_atom": -0.834, "structure_is_from": "our own calculations"}], "energy_above_that_mixture_meV_per_atom": 9}, "measured": ["Measured on Mo2SeS3 (alloy, P63/mmc): optical gap 1.79 eV (1 layer, photoluminescence)."], "notes_on_the_results": {"notes": ["The crystal's relaxation began in space group P3m1 with 12 atoms in the primitive cell, and ended within 0.03 Å of the higher symmetry of space group P-6m2.", "Through their 6 S, Mo1 and Mo3 each share edges with 6 Mo. Through its 6 Se, Mo2 shares edges with 6 Mo.", "The strongest bonds, judged by their lengths, form layers, and the shortest contact between those is S–S at 3.61 Å.", "Another structure of this formula, one from the Materials Project in space group P3m1, lies 2 meV per atom below the crystal, which counts as a tie, and has nearly the same volume.", "No moments survive from a start with parallel spins.", "The band gap is indirect, from Γ to K. The least direct gap lies at K.", "At its size, the gap in r²SCAN+rVV10 is typically 20 to 40% too narrow, by our tests, and can be under half the real one."]}, "run_times": {"relaxation_and_ground_state": ["The learned potential PET-MAD, first guess at the structure, which DFT may not use (12 atoms): 12 s on 4 vCPUs (Intel Xeon).", "r²SCAN+rVV10 single point (12 atoms, 49 k-points, spin-polarised): 16 s on 4 vCPUs (AMD EPYC).", "r²SCAN+rVV10 relaxation, 2 runs (12 atoms, 49 k-points): 6 s (2 steps) and 13 s (7 steps) on 4 vCPUs (AMD EPYC).", "r²SCAN+rVV10 relaxation (12 atoms, 288 k-points, 2 steps): 10 s on 16 vCPUs (AMD EPYC).", "r²SCAN+rVV10 single point with band energies (12 atoms, 200 k-points, bands at 91 k-points): 14 s on 16 vCPUs (AMD EPYC).", "r²SCAN+rVV10 single point with band energies (12 atoms, 200 k-points, bands at 13 k-points): 12 s on 4 vCPUs (AMD EPYC).", "Together these used 10 vCPU-minutes."]}}